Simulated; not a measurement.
{"step": "CCCC* → 2 C2*", "face": "Ir(111)", "about": "Part of a survey of atoms and small clusters of C, B, Si and P, some with N or O, which a precursor or co-reactant might leave in the thermal atomic layer deposition of Ir on itself. The slab was cut from the crystal at rev-vdW-DF2's lattice (a = 3.859 Å), and is 11.1 Å thick, with its lowest 67% of atoms held. In rev-vdW-DF2's tests of this slab with Cl, CO and an adatom, a finer k-mesh than the energies' moved an energy of adsorption by up to 0.02 eV (1.0%), a wider cell (where the site was the same) by 0.05 eV (2.3%), and more held layers by 0.06 eV (2.9%), where the percentages are of those energies' mean size.", "method": "Plane-wave PAW DFT in our DFT code. rev-vdW-DF2 made the structures and vibrations, from starts that learned potentials proposed, and r²SCAN+rVV10, optB88-vdW and RPBE are single points on those structures. optB88-vdW is close kin to rev-vdW-DF2, so their agreement shows little, and RPBE has no dispersion, so it binds large fragments too weakly. A star marks what is adsorbed. Each fragment is alone in its cell on a clean face, where a film that grows is crowded and rough. Energies are electronic, with no zero-point energy unless they say so. The slab is Ir96, with its lowest 64 atoms held, in a cell of 1.03 nm² by 27.5 Å, with a dipole correction. Its k-mesh is 2×2 shifted for structures and 3×3 shifted for energies, which are extrapolated from a Gaussian smearing of 0.2 eV. Each energy had a search for lower electronic states. rev-vdW-DF2's also tested for a magnet, and the other methods have spin only where it found one. Wavenumbers are with the slab held still, so by the reduced mass the stretch of a bond to one of its atoms is too low, by up to about half where that atom is much the lighter. Reactants and products are each at their lowest found, and apart, from runs that aren't among those timed here. Atoms count as bonded within 1.22 times the sum of their covalent radii plus 0.1 Å, and hollows of different stacking aren't told apart.", "search": "The learned potential PET-MAD began 18 scans and 40 guesses with the bonds half made, and refined the lowest, which it also tried at 24 other places. Another learned potential climbed from 32 copies of the lowest tops. DFT tried 4 of the lowest paths, and a lower one may exist. Moves between sites and conformers are taken to be faster than the step. One calculator jumped between all these structures, which is the likely cause of any warning on its trajectory's energy.", "known_errors": ["Against 15 barriers of small molecules on Ru, Rh, Ir and NiAl, derived from measurements (three are those of functionals that match molecular beams, one of them RPBE), the mean absolute error was 0.41 eV (46% of the mean size) in rev-vdW-DF2, 0.50 (55%) in r²SCAN+rVV10, 0.35 (39%) in optB88-vdW and 0.16 (18%) in RPBE. On average rev-vdW-DF2 put the 7 from the gas 0.56 eV (77%) too low, the 5 splittings on the surface 0.29 eV (31%) too low and the 3 recombinations 0.28 eV (22%) too high. In rev-vdW-DF2, 29 differences between them of over 0.2 eV (0.87 on average) were 58% off, and 86% had the right sign. So rev-vdW-DF2 missed our pass mark (0.2 eV and 25%, with differences under 50% off and 85% right in sign). RPBE met it. Trends between faces are barely tested. No measured case had a halogen, a precursor or a large ligand, or was on Mo or a silicide.", "No measured case had B, Si, P, a bare cluster or a C–C scission, and the error in an energy of formation grows with each atom.", "A random 162 steps were searched again on PET-MAD alone, about three times as hard and from another seed. In rev-vdW-DF2 its top was over 0.1 eV lower (about 14% of a typical barrier) in 24, and that much higher in 11. Only 10 of the lower ones were converged saddles that lead to the products, and those were at most 0.5 eV lower.", "As a test of the program alone, VASP made r²SCAN+rVV10 single points on the same structures for 1099 steps of smaller fragments without spin. Its barriers differed from our DFT code's by a mean 0.004 eV (0.6% of their mean size), and by at most 0.03."], "outcome": "The top is a saddle that was converged on DFT's forces, with a negative curvature along its mode. DFT relaxations from its two sides gave the structures before and after it. Those could stop at 0.05 eV/Å, so either may be a shelf and no true minimum.", "top_above_the_reactants_eV": {"rev-vdW-DF2": 1.37, "r²SCAN+rVV10": 1.33, "optB88-vdW": 1.44, "RPBE": 1.34, "range": "0.11 eV, 8% of their mean size (0.11 eV without RPBE)"}, "reaction_energy_eV": {"rev-vdW-DF2": 0.07, "r²SCAN+rVV10": -0.11, "optB88-vdW": 0.22, "RPBE": 0.09, "range": "0.33 eV, 269% of their mean size (0.33 eV without RPBE)", "signs": "differ"}, "rates": {"about": "By transition-state theory, at kT/h over the highest in free energy of the top and the two sides, with no tunnelling, diffusion or count of equivalent paths. Where two fragments meet, a constant is per site, and is to be multiplied by both coverages. The adsorbate's atoms vibrate harmonically on a rigid slab, with imaginary modes and those under 50 cm⁻¹ raised to that, which understates the entropy of what is loosely bound.", "°C": [200, 300, 400], "forward": {"rev-vdW-DF2_zero_point_change_to_the_top_eV": -0.09, "rev-vdW-DF2_prefactor_over_the_top_at_300_°C_per_s": "1.2e+13", "log10_rate_constant_per_s": {"rev-vdW-DF2": [-0.6, 1.9, 3.6], "r²SCAN+rVV10": [-0.2, 2.2, 3.9], "optB88-vdW": [-1.3, 1.3, 3.1], "RPBE": [-0.4, 2.0, 3.7], "range": [1.1, 0.9, 0.8], "range_without_RPBE": [1.1, 0.9, 0.8]}}, "backward": {"rev-vdW-DF2_zero_point_change_to_the_top_eV": -0.02, "rev-vdW-DF2_prefactor_over_the_top_at_300_°C_per_s": "1.0e+13", "log10_rate_constant_per_s": {"rev-vdW-DF2": [-0.6, 1.8, 3.5], "r²SCAN+rVV10": [-2.1, 0.6, 2.5], "optB88-vdW": [0.2, 2.5, 4.1], "RPBE": [-0.1, 2.2, 3.8], "range": [2.3, 1.9, 1.6], "range_without_RPBE": [2.3, 1.9, 1.6]}}}, "in_rev-vdW-DF2": {"apart": {"CCCC*": "C to 3 Ir (×2); C to 1 Ir (×2)", "C2*": "C to 3 Ir (×2)"}, "along_the_path": {"before": {"eV_against_the_top_on_the_structures_mesh": -1.1, "parting_C2–C3_Å": 1.4, "bonded": "C to 3 Ir (×2); C to 2 Ir (×2)"}, "top": {"eV_against_the_top_on_the_structures_mesh": 0.0, "parting_C2–C3_Å": 2.22, "bonded": "C to 3 Ir (×3); C to 1 Ir"}, "after": {"eV_against_the_top_on_the_structures_mesh": -0.36, "parting_C2–C3_Å": 3.3, "bonded": "C to 3 Ir (×3); C to 1 Ir"}}, "at_the_top": {"bonds_to_the_slab_Å": {"C1–Ir(s)": [1.93, 2.13, 2.21], "C2–Ir(s)": [2.1], "C3–Ir(s)": [2.05, 2.1, 2.29], "C4–Ir(s)": [2.03, 2.09, 2.12]}, "own_bonds_Å": {"C1–C2": 1.36, "C3–C4": 1.4}, "bader_charge_e": -1.17, "bader_charges_e": {"C1": -0.45, "C2": -0.09, "C3": -0.28, "C4": -0.35}, "work_function_eV": {"clean": 5.75, "with_it": 5.87}, "d_band_centre_of_the_bonded_atoms_when_clean_eV": -2.13, "largest_move_of_a_slab_atom_Å": 0.24, "wavenumbers_cm-1": "300i 211 306 326 350 388 406 458 484 520 1180 1334", "structure_Å": "C1 0.00 0.00 1.41; C2 -0.39 1.18 1.96; C3 1.15 2.68 1.43; C4 1.36 4.06 1.34; Ir(s) -0.01 -1.42 0.10; Ir(s) -1.48 1.08 0.17; Ir(s) 1.43 1.05 0.22; Ir(s) -0.15 3.44 -0.02; Ir(s) 2.84 3.35 0.04; Ir(s) 1.34 5.73 0.18"}}, "run_times": ["a search for a fragment's poses with the learned potential PET-MAD (100 atoms): 511 s on 16 vCPUs (Intel Xeon).", "a search for a step's saddles with the learned potential PET-MAD (100 atoms): 399 s on 16 vCPUs (Intel Xeon).", "rev-vdW-DF2 search for a saddle and its ends in our DFT code, with the learned potential PET-MAD choosing the steps, 2 runs (100 atoms): 1,380 to 6,378 s each on 16 vCPUs (Intel Xeon).", "rev-vdW-DF2 relaxation of a slab in our DFT code (96 atoms): 58 s on 16 vCPUs (AMD EPYC).", "rev-vdW-DF2 single point on a slab in our DFT code, with a search for lower electronic states, 3 runs (96 to 100 atoms): 30 to 705 s each on 16 vCPUs (AMD EPYC, Intel Xeon).", "r²SCAN+rVV10 single point on a slab in our DFT code, with a search for lower electronic states, 2 runs (96 to 100 atoms): 206 to 239 s each on 16 vCPUs (AMD EPYC).", "optB88-vdW single point on a slab in our DFT code, with a search for lower electronic states, 2 runs (96 to 100 atoms): 52 to 99 s each on 16 vCPUs (AMD EPYC).", "RPBE single point on a slab in our DFT code, with a search for lower electronic states, 2 runs (96 to 100 atoms): 39 to 243 s each on 16 vCPUs (AMD EPYC, Intel Xeon).", "searches for saddles and their ends with a learned potential, and not DFT (100 atoms): 18 s on one shared H100.", "rev-vdW-DF2 force constants of an adsorbate by finite differences in our DFT code (100 atoms): 526 s on 16 vCPUs (AMD EPYC)."]}